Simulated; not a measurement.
{"formula": "RbBi(SeO4)2", "space_group": "P-3", "property": "effective masses", "method": {"name": "r²SCAN without spin–orbit coupling or phonons, as the bare bands' conductivity masses, averaged over each edge's carriers at 300 K", "program": "The DFT code and BoltzTraP2 26.3.1"}, "notes": ["A carrier's mass is the harmonic mean over directions.", "The distance to the next band is the least at one k-point, among the states within 0.1 eV of the edge.", "Spin–orbit coupling on its heavy atoms can change the masses markedly.", "Coordinates of k are in the reciprocal axes of the conventional cell.", "The remaining notes are on the crystal's structure and ground state.", "With spin–orbit coupling a gap in r²SCAN is usually too narrow, so it needn't be nearer the real one than the gap without."], "caution": "Some of these results are doubtful; see the notes after them.", "values": {"electron_mass_mₑ": 0.67, "electron_masses_by_direction_mₑ": {"in the ab plane": 0.59, "along c": 0.95}, "electron_density_of_states_mass_mₑ": 0.67, "effective_density_of_conduction_states_at_300_K_per_cm3": 1.4e+19, "conduction_bottom_at": "A", "distance_to_the_next_conduction_band_eV": 1.17, "hole_mass_mₑ": 7.8, "hole_masses_by_direction_mₑ": {"in the ab plane": 9.0, "along c": 6.1}, "hole_density_of_states_mass_mₑ": 16, "effective_density_of_valence_states_at_300_K_per_cm3": 1.5e+21, "valence_top_at": "near k = (0.36, −0.31, 0.17)", "distance_to_the_next_valence_band_eV": 0.49}, "structure": {"cell": {"a": 5.294, "c": 8.829}, "sites": [["Rb", "1a", 0, 0, 0], ["Bi", "1b", 0, 0, 0.5], ["Se", "2d", "1/3", "2/3", 0.2668], ["O", "2d", "1/3", "2/3", 0.0838], ["O", "6g", 0.0486, 0.3642, 0.3322]], "relaxed_in": "r²SCAN", "starting_structure": "a calculated one, made by putting other elements into a structure from the Materials Project or the Crystallography Open Database and relaxing it with the learned potential PET-OMat"}, "ground_state": {"method": "r²SCAN", "program": "dft", "energy_above_hull_meV_per_atom": 25, "magnetic_order": "none"}, "notes_on_the_results": {"notes": ["The remaining notes are on the crystal's structure and ground state.", "The crystal lies 25 meV per atom above another structure of this formula, one built by analogy with a form of RbLaSe₂O₈, in space group P2_1/c.", "Without spin–orbit coupling, a wide gap in r²SCAN of an oxide of Bi is typically within about 10% of the measured edge of absorption."], "on_the_method": {"known_error": "We have no test on bands as narrow as its holes', whose masses depend strongly on the functional, and whose real carriers often hop as small polarons."}}, "run_times": {"this_property": ["r²SCAN single point with band energies, 2 runs (12 atoms, 48 k-points): 9 s (bands at 1 k-point) and 14 s (bands at 52 k-points) on 4 vCPUs (Intel Xeon).", "r²SCAN single point with band energies, 4 runs (12 atoms, 48 k-points): from 9 s (bands at 108 k-points) to 26 s (bands at 282 k-points) on 16 vCPUs (Intel Xeon), summing to 69 s.", "BoltzTraP2, band interpolation and Boltzmann transport (12 atoms, 2 bands, 402 irreducible k-points): 4 s on 4 vCPUs (AMD EPYC).", "Together these used 20 vCPU-minutes."]}}